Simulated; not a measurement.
{"formula": "Mo2Rh4Pt3", "space_group": "C2/m", "property": "orbital make-up of the electronic states", "method": {"name": "r²SCAN, with Löwdin's projections of the states", "program": "our DFT code", "known_error": "In our tests on 61 crystals, our DFT code and VASP agreed within 0.05 eV on a centre and 1 point on a share nine times in ten, but another choice of orbitals often changes a share by 10 to 60% of itself, and typically moves a centre by 0.1 eV, or by 0.3 for an early metal's d and 0.7 for a metal's p."}, "notes": ["Our DFT code projects the states on free atoms' orbitals, made orthogonal by Löwdin's method, and our own script averages over energy, so counts and shares are approximate.", "A shell's centre is the mean energy of the middle 80% of its filled states, over all its element's atoms, and its marks are the means around their 10% and 90% points. Its count includes its share of the bonds, so a formally empty shell has one too.", "Energies are from the Fermi level, and states are counted down to −12 eV, or −17 for Mo 4d. A shell may have gaps between its marks, so its centre is a mean and needn't be a level. Weight in a distant band can pull a mark far out, and the centre too.", "Densities of states are of both spins, and are converged to about 5%, except beside narrow peaks and in dips. Those at the Fermi level are averaged over about 0.1 eV, so beside a steep edge they take in its tail.", "The rest of the states lies in shells that aren't named, such as most elements' outer s, or in no orbital, as between the atoms. Most metals' empty p shells aren't projected on, so their neighbours' counts and shares take in part of that weight.", "These states are calculated without spin–orbit coupling, which would split Pt 5d."], "values": {"filled_shells": {"Mo 4d": {"electrons_per_atom": 5.1, "centre_eV": -3.2, "lower_mark_eV": -6.1, "upper_mark_eV": -0.6}, "Rh 4d": {"electrons_per_atom": 8.2, "centre_eV": -2.9, "lower_mark_eV": -5.6, "upper_mark_eV": -0.8}, "Pt 5d": {"electrons_per_atom": 8.8, "centre_eV": -4.08, "lower_mark_eV": -6.1, "upper_mark_eV": -1.3}}, "states_at_the_fermi_level_per_eV_per_atom": 1.01, "mean_states_per_eV_per_atom_in_ranges_from_the_fermi_level": {"−1.5 to 0 eV": 1.03, "−0.3 to 0 eV": 0.88, "0 to 0.3 eV": 1.0, "0 to 1.5 eV": 0.85}, "shares_at_the_fermi_level_percent": {"Rh 4d": 47, "Mo 4d": 24, "Pt 5d": 21, "the rest": 8}, "states_at_the_fermi_level_per_eV_per_atom_of_its_element": {"Mo 4d": 1.07, "Rh 4d": 1.07, "Pt 5d": 0.65}}, "structure": {"cell": {"a": 11.66, "b": 3.886, "c": 6.109, "beta": 108.43}, "sites": [["Mo", "4i", 0.3337, 0, 0.9957], ["Rh", "4i", 0.2185, 0, 0.3161], ["Rh", "4i", 0.4431, 0, 0.6749], ["Pt", "2a", 0, 0, 0], ["Pt", "4i", 0.1148, 0, 0.6688]], "relaxed_in": "r²SCAN", "starting_structure": "a calculated one from the Alexandria database"}, "ground_state": {"method": "r²SCAN", "program": "our DFT code", "energy_above_hull_meV_per_atom": 63, "magnetic_order": "none"}, "notes_on_the_results": {"notes": ["Within 1.5 eV of the Fermi level the density of states, per eV and atom and averaged over about 0.1 eV, is highest (1.20) at the lower end of that range. Within 1.5 eV of the Fermi level it is lowest (0.64) at +1.00 eV."]}, "run_times": {"this_property": ["Our DFT code, r²SCAN single point with density of states (9 atoms, 600 k-points, 3,888-point k-mesh for the density of states): 1.9 min on 16 vCPUs (Intel Xeon)."]}}